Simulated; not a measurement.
{"formula": "ZnAl2S4", "space_group": "P-42m", "property": "orbital make-up of the electronic states", "method": {"name": "r²SCAN, with Löwdin's projections of the states", "program": "our DFT code", "known_error": "In our tests on 61 crystals, our DFT code and VASP agreed within 0.05 eV on a centre and 1 point on a share nine times in ten, but another choice of orbitals often changes a share by 10 to 60% of itself, and typically moves a centre by 0.1 eV, or by 0.3 for an early metal's d and 0.7 for a metal's p."}, "notes": ["Our DFT code projects the states on free atoms' orbitals, made orthogonal by Löwdin's method, and our own script averages over energy, so counts and shares are approximate.", "A shell's centre is the mean energy of the middle 80% of its filled states, over all its element's atoms, and its marks are the means around their 10% and 90% points. Its count includes its share of the bonds, so a formally empty shell has one too.", "In our tests against measurement (in arXiv:1505.05245 and arXiv:2007.11150), r²SCAN put the d states of Zn and Cd 1.6 to 3.2 eV too high.", "Energies are from the valence-band top, and states are counted down to −17 eV. A shell may have gaps between its marks, so its centre is a mean and needn't be a level. Weight in a distant band can pull a mark far out, and the centre too.", "The shares of the highest filled and the lowest empty state are means over any states that are degenerate with them. Those within 0.3 eV can differ, since a flatter band nearby can outweigh that state.", "The rest of the states lies in shells that aren't named, such as most elements' outer s, or in no orbital, as between the atoms. Most metals' empty p shells aren't projected on, so their neighbours' counts and shares take in part of that weight.", "The remaining notes are on the crystal's structure and ground state.", "The gap in r²SCAN is typically 20 to 30% too narrow, by our tests."], "structure": {"cell": {"a": 5.178, "c": 5.374}, "sites": [["Zn", "1a", 0, 0, 0], ["Al", "2f", 0.5, 0, 0.5], ["S", "4n", 0.2607, 0.2607, 0.2507]], "relaxed_in": "r²SCAN", "starting_structure": "a calculated one from the Alexandria database"}, "values": {"filled_shells": {"Zn 3d": {"electrons_per_atom": 10.0, "centre_eV": -5.95, "lower_mark_eV": -6.2, "upper_mark_eV": -5.0}, "Al 3p": {"electrons_per_atom": 1.6, "centre_eV": null, "lower_mark_eV": null, "upper_mark_eV": -1.9}, "S 3p": {"electrons_per_atom": 4.9, "centre_eV": -2.28, "lower_mark_eV": -5.1, "upper_mark_eV": -0.4}}, "shares_within_0.3_eV_of_the_valence_band_top_percent": {"S 3p": 94, "Zn 3d": 2, "Al 3p": 1, "the rest": 3}, "shares_within_0.3_eV_of_the_conduction_band_bottom_percent": {"Al 3p": 55, "S 3p": 7, "the rest": 38}, "shares_of_the_highest_filled_state_percent": {"S 3p": 95, "Zn 3d": 2, "the rest": 3}, "shares_of_the_lowest_empty_state_percent": {"Al 3p": 61, "S 3p": 6, "the rest": 33}}, "ground_state": {"method": "r²SCAN", "program": "our DFT code", "energy_above_hull_meV_per_atom": 16, "magnetic_order": "none"}, "notes_on_the_results": {"notes": ["Part of Al 3p lies far down, among the s bands, which pull its lower mark down to −12.5 eV, and can pull its centre too, which comes out at −6.21 eV, so neither is given as a value.", "The remaining notes are on the crystal's structure and ground state.", "The crystal lies 16 meV per atom above another structure of this formula, a measured one (COD 2310489) in space group Fd-3m."]}, "run_times": {"this_property": ["Our DFT code, r²SCAN single point with density of states (7 atoms, 5×5×5 k-mesh, 11×11×11 k-mesh for the density of states): 45 s on 4 vCPUs (Intel Xeon)."]}}